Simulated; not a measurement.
{"formula": "PtPb", "space_group": "P6_3/mmc", "property": "relaxed structure and ground state", "method": {"name": "r²SCAN", "program": "VASP 6.6.1", "in_general": "The crystal is relaxed with density functional theory in VASP, a plane-wave PAW code, using r²SCAN, a meta-GGA functional, with spin. DFT starts from a learned potential's guess (PET-MAD or PET-OMat) where that lies near the starting structure, and from the starting structure too where the guess goes far. A few collinear magnetic orders are tried wherever a moment survives, and the relaxation keeps the starting symmetry unless such an order lowers it. All this is at 0 K, for perfectly ordered crystals, without zero-point energy, spin–orbit coupling, a Hubbard U or long-range dispersion forces. VASP gives the energies, forces and stresses, and our own optimiser moves the atoms and the cell, with the stress corrected for the finite cutoff."}, "structure": {"cell": {"a": 4.324, "c": 5.519}, "sites": [["Pt", "2a", 0, 0, 0], ["Pb", "2c", "1/3", "2/3", 0.25]], "relaxed_in": "r²SCAN", "starting_structure": "a calculated one from the Materials Project", "before_relaxation": {"space_group": "P6_3/mmc", "cell": {"a": 4.327, "c": 5.525}, "sites": [["Pt", "2a", 0, 0, 0], ["Pb", "2c", "1/3", "2/3", 0.25]]}}, "values": {"volume_Å3_per_atom": 22.34, "density_g_per_cm3": 14.95, "formation_energy_eV_per_atom": -0.3, "cohesive_energy_eV_per_atom": 4.53, "band_gap_eV": 0.0, "magnetic_order": "none"}, "notes_on_the_results": {"notes": ["Relaxed PtPb: space group P6_3/mmc, 4 atoms in the primitive cell, 22.34 Å³ per atom, 14.95 g/cm³", "Neighbours: Pt has 2 Pt at 2.76 Å and 6 Pb at 2.85 Å. Pb has 6 Pt at 2.85 Å. The shortest Pb–Pb distance is 3.72 Å.", "Formation energy: −0.300 eV per atom, from fcc Pt (space group Fm-3m) and fcc Pb (space group Fm-3m).", "Cohesive energy: 4.53 eV per atom, from free atoms. The elements' own are Pt 5.65, Pb 2.81. These all leave out spin–orbit coupling, which usually lowers a free atom's energy more than a bound one's, and so would probably lower the crystal's cohesive energy by up to about 0.99 eV per atom.", "Magnetism: no moments. No lower state came from starting with parallel or opposed spins.", "Band gap (r²SCAN): none, so it is a metal. The density of states at the Fermi level, averaged over about 0.1 eV, is 0.47 per eV per atom."]}, "run_times": {"this_calculation": ["VASP, r²SCAN single point, 8 runs (light settings): from 44 s (4 atoms, 100 k-points, spin-polarised) to 7.3 min (8 atoms, 192 k-points, spin-polarised) on 4 vCPUs (AMD EPYC), summing to 31 min.", "The learned potential PET-OMat, finite-difference Hessian to precondition DFT's relaxation, 2 runs (4 atoms): 9 to 12 s each on 4 vCPUs.", "VASP, r²SCAN relaxation (4 atoms, 294 k-points, 2 steps): 91 s on 4 vCPUs (AMD EPYC).", "VASP, r²SCAN relaxation (4 atoms, 1,440 k-points, 2 steps): 2.4 min on 16 vCPUs (AMD EPYC).", "VASP, r²SCAN single point with band energies (4 atoms, 567 k-points, bands at 114 k-points): 2.6 min on 4 vCPUs (AMD EPYC).", "Together these used 3.0 vCPU-hours."]}}